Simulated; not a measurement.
{"formula": "SrZnPF", "space_group": "P4/nmm", "property": "lattice thermal conductivity", "of": {"temperature_K": 600}, "method": {"name": "the phonons' Boltzmann equation with three-phonon, four-phonon and isotope scattering, and wave-like tunnelling between branches, on forces from r²SCAN", "program": "The DFT code, phono3py 4.13 and FourPhonon 1.3, with our own scripts for the force constants", "known_error": "In our test of r²SCAN near 300 K on 7 crystals with such strongly damped phonons, it was typically a factor of 1.4 from the measured value, and mostly too low."}, "notes": ["The conductivity is a mean over directions, for the perfect lattice as it is at 0 K, whether or not that survives to this temperature.", "The force constants were fitted to the forces in 90 randomly displaced supercells, with Born charges found by perturbation theory with r²SCAN.", "The strongest bonds set the cubic forces' share, which says little of a loosely held atom.", "The carriers' medians are weighted by the heat that each mode carries, and that of the free path needn't be the product of the other two. These medians follow whichever modes still carry the heat, so more scattering can raise them.", "Branches are counted from the lowest at each wavevector.", "The phonons' mesh has 1,183 wavevectors, and a listed mode's share of the heat is that of all its equivalent wavevectors together. The modes nearest Γ also stand for the longer waves that the mesh misses, so their shares, and those of the lowest frequencies, depend on the mesh.", "Tunnelling between branches is in the conductivity, and is left out of the shares of the heat and of the medians.", "The grains' walls are taken to scatter every phonon. The values by axis within one grain have the bulk crystal's tunnelling.", "Wavevectors q are in the reciprocal axes of the conventional cell.", "The remaining notes are on the crystal's structure and ground state.", "The gap in r²SCAN is typically 20 to 30% too narrow, by our tests."], "caution": "Some of these results are doubtful; see the notes after them.", "values": {"conductivity_W_per_m_K": 2.9, "conductivity_by_axis_W_per_m_K": {"a": 3.2, "b": 3.2, "c": 2.2}, "isotopically_pure_conductivity_W_per_m_K": 2.9, "conductivity_in_100_nm_grains_W_per_m_K": 2.3, "conductivity_by_axis_within_one_100_nm_grain_W_per_m_K": {"a": 2.7, "b": 2.7, "c": 1.5}, "frequency_below_which_heat_is_carried_in_100_nm_grains_cm-1": {"50%": 72, "90%": 154}, "percent_of_heat_by_the_lowest_three_branches_in_100_nm_grains": 63, "lattice_thermal_diffusivity_mm2_per_s": 1.3, "isochoric_heat_capacity_MJ_per_m3_K": 2.23, "heat_carriers": {"median_free_path_nm": 15, "median_speed_km_per_s": 2.5, "median_lifetime_ps": 4.6, "percent_of_heat_capacity_that_carries_half_the_heat": 1.4}, "frequency_below_which_heat_is_carried_cm-1": {"50%": 62, "90%": 133}, "percent_of_heat_by_frequency_cm-1": {"0 to 25": 13, "25 to 50": 26, "50 to 75": 24, "75 to 100": 17, "100 to 125": 9, "125 to 150": 3, "150 to 175": 2, "175 to 200": 0, "200 to 225": 0, "225 to 250": 1, "over 250": 4}, "percent_of_heat_by_branch": {"1": 22, "2": 19, "3": 28, "4": 4, "5": 7, "6": 6, "7 to 24": 14}, "modes_that_carry_the_most_heat": [{"branch": 3, "at": "q = (0, 0, 1/7)", "equivalent_wavevectors": 2, "frequency_cm-1": 23, "speed_km_per_s": 4.3, "lifetime_ps": 86, "percent_of_heat": 4.4}, {"branch": 3, "at": "q = (1/13, 0, 0)", "equivalent_wavevectors": 4, "frequency_cm-1": 35, "speed_km_per_s": 5.4, "lifetime_ps": 19, "percent_of_heat": 4.0}, {"branch": 3, "at": "q = (1/13, 0, 1/7)", "equivalent_wavevectors": 8, "frequency_cm-1": 42, "speed_km_per_s": 5.0, "lifetime_ps": 11, "percent_of_heat": 3.2}, {"branch": 2, "at": "q = (1/13, 0, 1/7)", "equivalent_wavevectors": 8, "frequency_cm-1": 23, "speed_km_per_s": 2.6, "lifetime_ps": 35, "percent_of_heat": 2.8}, {"branch": 3, "at": "q = (1/13, 1/13, 0)", "equivalent_wavevectors": 4, "frequency_cm-1": 44, "speed_km_per_s": 4.7, "lifetime_ps": 18, "percent_of_heat": 2.5}, {"branch": 1, "at": "q = (1/13, 0, 0)", "equivalent_wavevectors": 4, "frequency_cm-1": 15, "speed_km_per_s": 2.4, "lifetime_ps": 48, "percent_of_heat": 2.1}, {"branch": 3, "at": "q = (1/13, 1/13, 1/7)", "equivalent_wavevectors": 8, "frequency_cm-1": 50, "speed_km_per_s": 4.6, "lifetime_ps": 8.6, "percent_of_heat": 1.9}, {"branch": 3, "at": "q = (2/13, 1/13, 1/7)", "equivalent_wavevectors": 16, "frequency_cm-1": 74, "speed_km_per_s": 4.2, "lifetime_ps": 4.5, "percent_of_heat": 1.4}], "heat_capacity_weighted_anharmonic_linewidth_percent_of_frequency": 4.8, "cubic_forces_at_classical_thermal_displacements_percent_of_harmonic": 30, "four_phonon_percent_of_heat_carrying_phonons_scattering": 13, "tunnelling_percent_of_conductivity": 9}, "structure": {"origin_choice": 2, "cell": {"a": 4.013, "c": 9.014}, "sites": [["Sr", "2c", 0.25, 0.25, 0.3412], ["Zn", "2a", 0.75, 0.25, 0], ["P", "2c", 0.25, 0.25, 0.8392], ["F", "2b", 0.75, 0.25, 0.5]], "relaxed_in": "r²SCAN", "starting_structure": "a measured one from the Crystallography Open Database"}, "ground_state": {"method": "r²SCAN", "program": "dft", "energy_above_hull_meV_per_atom": 0, "magnetic_order": "none"}, "notes_on_the_results": {"notes": ["The conductivity would be 16% higher without four-phonon scattering, and 2% lower in the relaxation-time approximation.", "Our own correction for the longest sound waves, which phono3py's mesh samples poorly, gives 10% of the conductivity.", "Tunnelling isn't calculated again for the mean values without four-phonon scattering, with one isotope of each element and in grains, but is held at 0.25 W/(m K).", "By the fitted force constants, the lowest optical mode at Γ is 76 cm⁻¹, moving the atoms mostly perpendicular to c, with 48% of its kinetic energy on Zn and 38% on Sr; and the lowest mode of the waves that double the cell, at Z, is 50 cm⁻¹, moving the atoms mostly perpendicular to c, with 74% of its kinetic energy on Zn and 21% on P.", "At 600 K its phonons are strongly damped. Heat then also shifts their frequencies, which is left out, and can change the value by a third or more.", "A separate calculation of its harmonic spectrum, by frozen waves, found no imaginary mode at its own wavevectors."]}, "run_times": {"this_property": ["Drawing of randomly displaced supercells: 1 s on 4 vCPUs (AMD EPYC).", "r²SCAN single point, 82 runs: from 8 s (24 atoms, 12 k-points) to 28 s (40 atoms, 2×2×2 k-mesh) on 4 vCPUs (AMD EPYC), summing to 27 min.", "r²SCAN single point, 12 runs: from 10 s (40 atoms, 12 k-points) to 25 s (40 atoms, 3×3×3 k-mesh) on 16 vCPUs (AMD EPYC), summing to 2.7 min.", "r²SCAN DFPT permittivity and Born charges with their ground state (8 atoms, 144 k-points, 1,152-point k-mesh for the density and further k-points of its own for the field's response): 35 s on 16 vCPUs (AMD EPYC).", "phono3py and FourPhonon, phonon Boltzmann transport with three-phonon scattering and randomly sampled four-phonon processes, after a fit of force constants to given forces (8 atoms, 1,183 three-phonon q-points): 2.5 min on 16 vCPUs (AMD EPYC).", "Together these used 3.4 vCPU-hours."]}}